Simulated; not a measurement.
{"formula": "Mg6Cu2Zn", "space_group": "Immm", "property": "plasma frequency and Fermi velocity", "method": {"name": "r²SCAN", "program": "The DFT code and BoltzTraP2 26.3.1", "known_error": "In our tests on 28 metals, its plasma frequencies missed the measured ones by 13% in the median and were mostly too high, most of all in the magnets Fe and FeSn, at 1.7 and 2.6 times the measured."}, "notes": ["BoltzTraP2 interpolated the bands from 5373 irreducible k-points. The sums over the Fermi surface are at 300 K, without spin–orbit coupling. The plasma frequency is Drude's, unscreened. All electrons are taken to have one mean free path λ, which isn't calculated. Correlations that make electrons heavier are left out."], "values": {"plasma_frequency_eV": 5.44, "rms_fermi_velocity_1e5_m_per_s": 8.1, "resistivity_times_mean_free_path_1e-16_ohm_m2": 14.4, "lowest_plasma_frequency_eV": 4.83, "highest_plasma_frequency_eV": 6.09, "resistivity_times_mean_free_path_along_best_axis_1e-16_ohm_m2": 11.7, "resistivity_times_mean_free_path_along_worst_axis_1e-16_ohm_m2": 18.0}, "structure": {"cell": {"a": 8.182, "b": 8.612, "c": 9.487}, "sites": [["Mg", "8l", 0, 0.1979, 0.1671], ["Mg", "8m", 0.3065, 0, 0.2493], ["Mg", "8n", 0.3129, 0.2857, 0], ["Cu", "4e", 0.1713, 0, 0], ["Cu", "4i", 0, 0, 0.3739], ["Zn", "2b", 0, 0.5, 0.5], ["Zn", "2d", 0.5, 0, 0.5]], "relaxed_in": "r²SCAN", "starting_structure": "a calculated one from the Alexandria database"}, "ground_state": {"method": "r²SCAN", "program": "dft", "energy_above_hull_meV_per_atom": 36, "magnetic_order": "none"}, "notes_on_the_results": {"notes": ["The plasma frequency is 6.09 eV along c, 5.34 along b and 4.83 along a, with a root mean square of 5.44. On their own k-mesh, these sums have 0.32 states per eV and atom at the Fermi level.", "The resistivity times λ is 11.7 × 10⁻¹⁶ Ω m² along c, 14.7 along b and 18.0 along a, with a harmonic mean of 14.4."]}, "run_times": {"this_property": ["r²SCAN single point with band energies, 17 runs (18 atoms, 5×5×5 k-mesh): from 16 s (bands at 46 k-points) to 99 s (bands at 896 k-points) on 16 vCPUs, summing to 16 min.", "BoltzTraP2, band interpolation and Boltzmann transport, 5 runs (18 atoms, 9 bands): from 5 s (46 irreducible k-points) to 29 s (1,963 irreducible k-points) on 4 vCPUs (AMD EPYC), summing to 62 s.", "BoltzTraP2, band interpolation and Boltzmann transport (18 atoms, 9 bands, 5,373 irreducible k-points): 2.0 min on 32 vCPUs (AMD EPYC).", "Together these used 5.4 vCPU-hours."]}}